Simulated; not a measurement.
{"molecule": "Zr(NEt2)", "what": "How (diethylamido)zirconium ionises, takes up an electron and breaks into ions, in the gas", "formula": "C4H10NZr", "ligands": {"NEt2": "diethylamido"}, "about": "Each species is calculated as one molecule in vacuum, in its lowest form found. Molecules are chosen to fill series, and some have never been made.", "series": ["The ions of M(NEt2), in the gas", "The ions of ZrX, in the gas", "The ions of ZrClₙ(NEt2), in the gas", "The ions of Zr(NEt2)ₙ, in the gas", "Ions by the loss of NEt2 from M(NEt2), in the gas", "Ions by the loss of X from ZrX, in the gas", "Ions by the loss of NEt2 from ZrClₙ(NEt2), in the gas", "Ions by the loss of NEt2 from Zr(NEt2)ₙ, in the gas"], "method": {"program": "PySCF 2.15.1, with density fitting. Our own code converges most of its orbitals, by direct minimisation, moves the atoms, and does some of its sums in a faster order.", "structures": "Relaxed in ωB97X-D3(BJ) and def2-TZVP (def2-SVP on C and H past 12 atoms), with core potentials beyond Kr, and with diffuse s and p functions for an anion. Differences of its forces gave the harmonic vibrations. Hirshfeld's charges and spins rest on spherical, spin-restricted Hartree–Fock atoms in their ground configurations, with fractional fillings.", "search": "A neutral's shapes, conformers and spins were searched with the learned potential OrbMol-v2, and then with DFT. Each ion was relaxed in its likely spins, first in def2-SVP, from the neutral's structure, from forms that the potential proposed and, with up to 8 atoms, from stretched and bent ones. It's the lowest form that any start reached, even if its bonds changed. Other isomers weren't searched for, and may lie lower.", "energies": "Differences of single points on those structures, with all electrons and scalar relativity (X2C), in x2c-TZVPPall with diffuse s, p and d functions (on H, x2c-TZVPall with a diffuse s). Each electronic state is the lowest found in ωB97X-D3(BJ), and the other methods start from it. Open shells are unrestricted, and so is a singlet where that was found to lower it. The main method is ωB97M-V, whose VV10 term is added after convergence, and B2GP-PLYP is a double hybrid. Each species has the spin that is lowest in ωB97M-V, unless all three other functionals put another lower. PBE0, and r²SCAN more so, tend to spread a hole or an extra electron too widely, which makes such ions too stable. An anion counts only if it holds its electron, in ωB97M-V and at its own structure, since the energy of one that doesn't depends on the basis.", "CCSD(T)": "On BHandHLYP's determinant of the same state, in x2c-QZVPPall with diffuse s to f functions (on H, x2c-TZVPPall with diffuse s and p). The empty orbitals are cut to the natural ones with fillings over about 10⁻⁴, and MP2 adds the rest. The valence is correlated, with the outer core of groups 1 to 12 and the filled d shell of groups 13 and 14. It isn't extrapolated to a complete basis.", "shared_terms": "Every method's value includes the same spin–orbit shift, from two-component X2C with Boettger's screening, in a split-valence basis, with 30% exact and 70% non-collinear Slater exchange, whose spin part is scaled where a transition metal's spin would otherwise change. In tests that scaling itself lowered a state by up to 0.14 eV (2% of an ionisation energy), and which states had it isn't recorded. The shift can also miss much of a degenerate level's lowering, which matters most in small radicals of heavy metals. Adiabatic values and thresholds are for 0 K, with the same unscaled zero-point energies. Vertical ones have none. An affinity is positive where the anion lies below the neutral.", "neutrals_whose_search_was_refined_in_PBE0-D3(BJ)_in_dft": ["NEt2"]}, "checks_against_measurements": ["On 24 measured vertical ionisation energies of transition metals' compounds (d⁰ and d¹⁰ halides and oxides, metallocenes and two carbonyls), ωB97M-V is off by a mean of 0.22 eV (2.3%), which passes the limit of 5% that was set beforehand, as do its trends. It had no case like this one, so this counts as unchecked.", "On 23 measured adiabatic ionisation energies of transition metals' compounds (small oxides, carbonyls, Cp compounds and three monofluorides), ωB97M-V is off by a mean of 0.22 eV (2.9%), which passes the limit of 5% that was set beforehand, as do its trends. It had no case like this one, so this counts as unchecked.", "On 36 measured adiabatic electron affinities of transition metals' compounds (mostly oxides and carbonyls, with only two halides), ωB97M-V is off by a mean of 0.20 eV (9.8%), which passes the limit of 12% that was set beforehand, as do its trends. It had no case like this one, so this counts as unchecked.", "On 14 measured vertical detachment energies (two thirds of them of metal halides' closed-shell anions), ωB97M-V is off by a mean of 0.13 eV (2.7%), but that is too few to judge. It gave no value for 1 more. Its mean signed error is -2.0%, and its largest is 0.22 eV. Its differences between related molecules are 17% off, and 5 of the 5 that are clearly not zero have the right sign. The other methods' mean errors are PBE0-D3(BJ) 11.1% on 14, r²SCAN-D4 15.0% on 14, B2GP-PLYP-D3(BJ) 5.4% on 14, CCSD(T) 1.2% on 14.", "On 16 measured thresholds of dissociative ionisation (of halomethanes, three hydrides and three carbonyls), ωB97M-V is off by a mean of 0.25 eV (2.1%), which passes the limit of 3% that was set beforehand, as do its trends. It had no case like this one, so this counts as unchecked.", "Vertical affinities and the other thresholds have no check of their own."], "check_of_the_search": "120 of these molecules, of up to 25 atoms, were drawn at random and calculated again from other starts, with twice the search. Of 63 main-group ones, 59 kept their ionisation energies and adiabatic affinity within 0.05 eV (about 0.5% of an ionisation energy), and in 1 a value changed by over 0.2 eV or only one search found the ion. Of 57 with a transition metal, 54 kept their ionisation energies and adiabatic affinity within 0.05 eV (about 0.5% of an ionisation energy), and in none a value changed by over 0.2 eV or only one search found the ion.", "check_in_a_second_code": "Psi4 1.11 repeated ωB97M-V's single points for 56 small molecules drawn at random, from its own first guess and with no search for the electronic state. Of 99 adiabatic ionisation energies and affinities, 88 agree within 0.02 eV (about 0.2% of an ionisation energy, or 1% of an affinity), and 9 differ by over 0.1 eV. In 8 of those Psi4's total energies are the higher, as they would be if it stopped in a higher state. The median difference is 0.3 meV. ", "doubts": ["One determinant may give only part of the spin–orbit lowering of the free Zr, so thresholds that produce it may be too high.", "One determinant may give only part of the spin–orbit lowering of the free Zr⁺, so thresholds that produce it may be too high.", "One determinant may give only part of the spin–orbit lowering of the free Zr⁻, so thresholds that produce it may be too high.", "Some of these results are doubtful; see the notes after them."], "ionisation": {"vertical_ionisation_energy": {"eV": {"ωB97M-V": 5.74, "PBE0-D3(BJ)": 5.48, "r²SCAN-D4": 5.44, "B2GP-PLYP-D3(BJ)": 5.59, "CCSD(T)": 5.84}, "agreement": "They agree on its sign, and span 0.40 eV (7% of ωB97M-V's).", "of_which_eV": {"spin–orbit": 0.02}}, "adiabatic_ionisation_energy": {"the_ion_is": "rearranged", "eV": {"ωB97M-V": 5.56, "PBE0-D3(BJ)": 5.29, "r²SCAN-D4": 5.28, "B2GP-PLYP-D3(BJ)": 5.45, "CCSD(T)": 5.69}, "agreement": "They agree on its sign, and span 0.41 eV (7% of ωB97M-V's).", "of_which_eV": {"zero-point": 0.0, "spin–orbit": 0.01}}, "the_ion's_relaxation_from_the_neutral's_structure_in_ωB97M-V_eV": -0.17, "the_orbital_that_is_emptied_in_ωB97M-V": {"percent_on": {"Zr 5s": 86, "Zr 4d": 9}, "rms_radius_Å": 2.1, "without_that_electron_it_is_a": "triplet"}, "notes": ["Zr(NEt2)⁺ has 1 new Zr–C contact at a bonding distance (2.59 Å) and 1 new Zr–H contact at a bonding distance (2.26 Å).", "A spectrum is unlikely to show the adiabatic value, since that form is so unlike the neutral, and a barrier may lie between them."]}, "attachment": {"vertical_electron_affinity": {"eV": {"ωB97M-V": 0.28, "PBE0-D3(BJ)": 0.44, "r²SCAN-D4": 0.51, "B2GP-PLYP-D3(BJ)": 0.21, "CCSD(T)": 0.29}, "agreement": "They agree on its sign, and span 0.30 eV (107% of ωB97M-V's).", "of_which_eV": {"spin–orbit": -0.01}}, "adiabatic_electron_affinity": {"eV": {"ωB97M-V": 0.45, "PBE0-D3(BJ)": 0.56, "r²SCAN-D4": 0.62, "B2GP-PLYP-D3(BJ)": 0.33, "CCSD(T)": 0.42}, "agreement": "They agree on its sign, and span 0.29 eV (64% of ωB97M-V's).", "of_which_eV": {"zero-point": 0.04, "spin–orbit": -0.01}}, "anion's_vertical_detachment_energy": {"eV": {"ωB97M-V": 0.52, "PBE0-D3(BJ)": 0.64, "r²SCAN-D4": 0.67, "B2GP-PLYP-D3(BJ)": 0.43, "CCSD(T)": 0.49}, "agreement": "They agree on its sign, and span 0.24 eV (46% of ωB97M-V's).", "of_which_eV": {"spin–orbit": -0.02}}, "the_ion's_relaxation_from_the_neutral's_structure_in_ωB97M-V_eV": -0.12, "the_extra_electron's_orbital_in_the_relaxed_anion_in_ωB97M-V": {"percent_on": {"Zr 4d": 91, "beyond the free atoms' filled and partly filled shells": 6}, "rms_radius_Å": 1.7, "without_that_electron_it_is_a": "doublet"}}, "breaking": {"a_threshold_is": "The least energy that an electron has to bring, for two parts at rest in their lowest forms. An ion can appear later than that, since no barrier or rate of breaking is calculated, and attachment happens only at the molecule's resonances, which aren't calculated either. A negative threshold means that the step gives out energy. To break a bond into neutrals or an ion pair, an electron usually has to excite the molecule first, which can take several eV more than the energy given. Only the breaks that are listed were calculated, and another, such as one within a ligand or the loss of H2 or HX, may need less.", "breaks": [{"parts": [{"species": "Zr", "name": "zirconium atom", "spins": {"Zr": "triplet", "Zr⁺": "quartet", "Zr⁻": "quartet"}, "in_ωB97M-V_eV": {"adiabatic ionisation energy": 6.56, "adiabatic electron affinity": 0.29}}, {"species": "NEt2", "name": "diethylaminyl radical", "spins": {"NEt2": "doublet", "NEt2⁺": "singlet", "NEt2⁻": "singlet"}, "in_ωB97M-V_eV": {"adiabatic ionisation energy, to NEt2⁺ (rearranged)": 5.09, "adiabatic electron affinity": 0.66}, "notes": ["NEt2⁺ has 1 stretched or broken C–H bond (1.97 Å) and 1 new N–H contact at a bonding distance (1.02 Å).", "In the search's def2-SVP, the lowest form with the neutral's bonds is a triplet 3.6 eV higher, which may not be a minimum."]}], "thresholds": [{"bond dissociation energy at 0 K": "Zr(NEt2) → Zr + NEt2", "eV": {"ωB97M-V": 3.37, "PBE0-D3(BJ)": 3.46, "r²SCAN-D4": 3.36, "B2GP-PLYP-D3(BJ)": 3.51, "CCSD(T)": 3.6}, "agreement": "They agree on its sign, and span 0.24 eV (7% of ωB97M-V's).", "of_which_eV": {"zero-point": -0.1, "spin–orbit": -0.03}}, {"dissociative ionisation": "e⁻ + Zr(NEt2) → Zr⁺ + NEt2 + 2 e⁻", "eV": {"ωB97M-V": 9.93, "PBE0-D3(BJ)": 9.78, "r²SCAN-D4": 9.72, "B2GP-PLYP-D3(BJ)": 10.03, "CCSD(T)": 10.23}, "agreement": "They agree on its sign, and span 0.51 eV (5% of ωB97M-V's).", "of_which_eV": {"zero-point": -0.1, "spin–orbit": 0.01}, "dissociation_energy_of_Zr(NEt2)⁺_into_these_in_ωB97M-V_eV": 4.36}, {"dissociative ionisation": "e⁻ + Zr(NEt2) → Zr + NEt2⁺ (rearranged) + 2 e⁻", "eV": {"ωB97M-V": 8.46, "PBE0-D3(BJ)": 8.63, "r²SCAN-D4": 8.62, "B2GP-PLYP-D3(BJ)": 8.57, "CCSD(T)": 8.72}, "agreement": "They agree on its sign, and span 0.26 eV (3% of ωB97M-V's).", "of_which_eV": {"zero-point": 0.03, "spin–orbit": -0.03}, "dissociation_energy_of_Zr(NEt2)⁺_into_these_in_ωB97M-V_eV": 2.9}, {"dissociative attachment": "e⁻ + Zr(NEt2) → Zr⁻ + NEt2", "eV": {"ωB97M-V": 3.08, "PBE0-D3(BJ)": 2.85, "r²SCAN-D4": 2.69, "B2GP-PLYP-D3(BJ)": 3.31, "CCSD(T)": 3.29}, "agreement": "They agree on its sign, and span 0.62 eV (20% of ωB97M-V's).", "of_which_eV": {"zero-point": -0.1, "spin–orbit": 0.01}, "dissociation_energy_of_Zr(NEt2)⁻_into_these_in_ωB97M-V_eV": 3.52}, {"dissociative attachment": "e⁻ + Zr(NEt2) → Zr + NEt2⁻", "eV": {"ωB97M-V": 2.71, "PBE0-D3(BJ)": 2.88, "r²SCAN-D4": 2.76, "B2GP-PLYP-D3(BJ)": 2.84, "CCSD(T)": 2.87}, "agreement": "They agree on its sign, and span 0.17 eV (6% of ωB97M-V's).", "of_which_eV": {"zero-point": -0.18, "spin–orbit": -0.03}, "dissociation_energy_of_Zr(NEt2)⁻_into_these_in_ωB97M-V_eV": 3.15}, {"ion pair": "e⁻ + Zr(NEt2) → Zr⁻ + NEt2⁺ (rearranged) + e⁻", "eV": {"ωB97M-V": 8.17, "PBE0-D3(BJ)": 8.02, "r²SCAN-D4": 7.95, "B2GP-PLYP-D3(BJ)": 8.38, "CCSD(T)": 8.41}, "agreement": "They agree on its sign, and span 0.46 eV (6% of ωB97M-V's).", "of_which_eV": {"zero-point": 0.03, "spin–orbit": 0.01}}]}], "notes": ["In ωB97M-V the lowest dissociative ionisation here is e⁻ + Zr(NEt2) → Zr + NEt2⁺ (rearranged) + 2 e⁻, at 8.46 eV. It's the lowest in the other methods too.", "Of the thresholds given, the lowest whose ion keeps its own bonds is e⁻ + Zr(NEt2) → Zr⁺ + NEt2 + 2 e⁻, at 9.93 eV.", "In ωB97M-V the lowest dissociative attachment here is e⁻ + Zr(NEt2) → Zr + NEt2⁻, at 2.71 eV. Another is lower in PBE0-D3(BJ) and r²SCAN-D4."]}, "structures": [{"species": "Zr(NEt2)", "spin": "doublet", "⟨S²⟩_in_ωB97M-V": 0.77, "spins_relaxed": ["doublet", "quartet"], "electronic_energies_of_other_low_spins_over_this_one_eV": {"quartet": {"ωB97M-V": 0.29, "PBE0-D3(BJ)": -0.06, "r²SCAN-D4": -0.11, "B2GP-PLYP-D3(BJ)": 0.28}}, "starts_relaxed": {"by the learned potential": 66, "by DFT": 5}, "in_ωB97X-D3(BJ)": {"parts": [{"part": "Zr", "count": 1, "Hirshfeld_charge_e": 0.08, "Hirshfeld_spin": 0.99}, {"part": "NEt2", "count": 1, "distances_Å": {"Zr–N": 1.973}, "Hirshfeld_charge_e": -0.08, "Hirshfeld_spin": 0.01}], "zero_point_energy_eV": 3.783, "atoms_Å": "Zr 0.000 0.000 0.000; C -1.026 3.950 0.146; C 0.058 2.952 0.550; N -0.458 1.655 0.972; C -1.328 1.619 2.143; C -0.661 2.103 3.428; H -1.667 3.525 -0.643; H -1.668 4.223 0.998; H -0.570 4.877 -0.236; H 0.698 3.385 1.340; H 0.728 2.776 -0.312; H -2.252 2.196 1.951; H -1.656 0.571 2.278; H -0.394 3.170 3.372; H -1.341 1.976 4.284; H 0.259 1.531 3.625"}}, {"species": "Zr(NEt2)⁺", "spin": "triplet", "⟨S²⟩_in_ωB97M-V": 2.01, "spins_relaxed": ["singlet", "triplet"], "electronic_energies_of_other_low_spins_over_this_one_eV": {"singlet": {"ωB97M-V": 0.15, "PBE0-D3(BJ)": 0.22, "r²SCAN-D4": 0.21, "B2GP-PLYP-D3(BJ)": 0.21, "note": "This is a mixture of spins (⟨S²⟩ is 0.97 in ωB97M-V), so the pure singlet's gap may differ much. It's probably about twice as large."}}, "starts_relaxed": {"by the learned potential": 36, "by DFT": 6}, "in_ωB97X-D3(BJ)": {"parts": [{"part": "Zr", "count": 1, "Hirshfeld_charge_e": 0.8, "Hirshfeld_spin": 1.91}, {"part": "NEt2", "count": 1, "distances_Å": {"Zr–N": 1.918}, "Hirshfeld_charge_e": 0.2, "Hirshfeld_spin": 0.1}], "zero_point_energy_eV": 3.785, "atoms_Å": "Zr 0.000 0.000 0.000; C -0.946 2.143 -2.622; C -1.020 0.663 -2.960; N -0.593 -0.140 -1.819; C -0.495 -1.593 -1.977; C -1.818 -2.305 -2.227; H 0.087 2.446 -2.382; H -1.278 2.752 -3.475; H -1.602 2.389 -1.770; H -0.372 0.423 -3.821; H -2.049 0.382 -3.236; H 0.257 -1.842 -2.745; H -0.047 -2.013 -1.024; H -2.554 -2.062 -1.445; H -1.669 -3.395 -2.244; H -2.236 -2.011 -3.200"}}, {"species": "Zr(NEt2)⁻", "spin": "triplet", "⟨S²⟩_in_ωB97M-V": 2.02, "spins_relaxed": ["singlet", "triplet", "quintet"], "electronic_energies_of_other_low_spins_over_this_one_eV": {"singlet": {"ωB97M-V": 0.26, "PBE0-D3(BJ)": 0.2, "r²SCAN-D4": 0.21, "B2GP-PLYP-D3(BJ)": 0.23, "note": "This is a mixture of spins (⟨S²⟩ is 1.02 in ωB97M-V), so the pure singlet's gap may differ much. It's probably about twice as large."}}, "starts_relaxed": {"by the learned potential": 54, "by DFT": 7}, "in_ωB97X-D3(BJ)": {"parts": [{"part": "Zr", "count": 1, "Hirshfeld_charge_e": -0.58, "Hirshfeld_spin": 1.93}, {"part": "NEt2", "count": 1, "distances_Å": {"Zr–N": 2.081}, "Hirshfeld_charge_e": -0.42, "Hirshfeld_spin": 0.07}], "zero_point_energy_eV": 3.738, "atoms_Å": "Zr 0.000 0.000 0.000; C 2.049 3.289 1.484; C 0.730 2.886 0.811; N 0.169 1.635 1.277; C -0.287 1.616 2.650; C -1.478 2.536 2.950; H 1.916 3.478 2.562; H 2.790 2.481 1.372; H 2.459 4.209 1.032; H 0.916 2.778 -0.276; H 0.010 3.728 0.902; H -0.588 0.575 2.880; H 0.532 1.850 3.364; H -2.318 2.300 2.276; H -1.819 2.413 3.993; H -1.221 3.599 2.808"}}], "notes_on_the_results": {"doubts": ["The methods disagree on the spin of Zr(NEt2): the quartet is lower in PBE0-D3(BJ) and r²SCAN-D4, by up to 0.11 eV. The relaxed Zr(NEt2) is taken as the doublet in every method.", "In the reference determinant of B2GP-PLYP-D3(BJ), Zr(NEt2)⁻ is a mixture of spins (⟨S²⟩ is 2.21, against 2.00 for a pure triplet), which makes B2GP-PLYP-D3(BJ) less sure.", "In B2GP-PLYP-D3(BJ), Zr(NEt2)⁻ slid away from the electronic state that it started in.", "In the reference determinant of B2GP-PLYP-D3(BJ), Zr(NEt2) at the anion's structure is a mixture of spins (⟨S²⟩ is 0.97, against 0.75 for a pure doublet), which makes B2GP-PLYP-D3(BJ) less sure."]}, "run_times": ["search over shapes, conformers and spins, with the learned potential OrbMol-v2 (16 atoms): 68 s on 4 vCPUs (AMD EPYC).", "ωB97X-D3(BJ) relaxations of a neutral species, with its vibrations, and its single points in four functionals and with spin–orbit coupling, and its ions at that structure, its Hartree–Fock orbitals and its dipole in small fields, in PySCF (16 atoms): 2,222 s on 8 vCPUs (AMD EPYC).", "CCSD(T) in a quadruple-zeta basis, in PySCF, 6 runs (16 atoms): 3,630 to 6,911 s each on 16 vCPUs (AMD EPYC, Intel Xeon).", "search over the ions' shapes, conformers and spins, with the learned potential OrbMol-v2, 2 runs (15 to 16 atoms): 97 to 168 s each on 4 vCPUs (AMD EPYC).", "ωB97X-D3(BJ) relaxations of a cation, with its vibrations, and its single points in four functionals and with spin–orbit coupling, in PySCF (16 atoms): 1,210 s on 8 vCPUs (AMD EPYC).", "ωB97X-D3(BJ) relaxations of an anion, with its vibrations, and its single points in four functionals and with spin–orbit coupling, in PySCF (16 atoms): 2,068 s on 8 vCPUs (Intel Xeon).", "ωB97X-D3(BJ) relaxations of a neutral species, with its vibrations, and its single points in four functionals and with spin–orbit coupling, and its ions at that structure, its Hartree–Fock orbitals and its dipole in small fields, in PySCF, 2 runs (1 to 15 atoms): 118 to 705 s each on 4 vCPUs (AMD EPYC).", "CCSD(T) in a quadruple-zeta basis, in PySCF, 3 runs (1 atoms): 18 to 35 s each on 4 vCPUs (AMD EPYC).", "ωB97X-D3(BJ) relaxations of a cation, with its vibrations, and its single points in four functionals and with spin–orbit coupling, in PySCF, 2 runs (1 to 15 atoms): 58 to 371 s each on 4 vCPUs (AMD EPYC).", "ωB97X-D3(BJ) relaxations of an anion, with its vibrations, and its single points in four functionals and with spin–orbit coupling, in PySCF, 2 runs (1 to 15 atoms): 65 to 432 s each on 4 vCPUs (AMD EPYC).", "CCSD(T) in a quadruple-zeta basis, in PySCF, 6 runs (15 atoms): 184 to 854 s each on 8 vCPUs (AMD EPYC, Intel Xeon)."]}